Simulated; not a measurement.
{"formula": "HfTa4Nb3", "space_group": "P4/mmm", "property": "orbital make-up of the electronic states", "method": {"name": "r²SCAN, with Löwdin's projections of the states", "program": "our DFT code", "known_error": "In our tests on 61 crystals, our DFT code and VASP agreed within 0.05 eV on a centre and 1 point on a share nine times in ten, but another choice of orbitals often changes a share by 10 to 60% of itself, and typically moves a centre by 0.1 eV, or by 0.3 for an early metal's d and 0.7 for a metal's p."}, "notes": ["Our DFT code projects the states on free atoms' orbitals, made orthogonal by Löwdin's method, and our own script averages over energy, so counts and shares are approximate.", "A shell's centre is the mean energy of the middle 80% of its filled states, over all its element's atoms, and its marks are the means around their 10% and 90% points. Its count includes its share of the bonds, so a formally empty shell has one too.", "Energies are from the Fermi level, and states are counted down to −17 eV. A shell may have gaps between its marks, so its centre is a mean and needn't be a level. Weight in a distant band can pull a mark far out, and the centre too.", "Densities of states are of both spins, and are converged to about 5%, except beside narrow peaks and in dips. Those at the Fermi level are averaged over about 0.1 eV, so beside a steep edge they take in its tail.", "The rest of the states lies in shells that aren't named, such as most elements' outer s, or in no orbital, as between the atoms. Most metals' empty p shells aren't projected on, so their neighbours' counts and shares take in part of that weight.", "These states are calculated without spin–orbit coupling, which would split Hf 5d and Ta 5d."], "structure": {"cell": {"a": 4.693, "c": 6.729}, "sites": [["Hf", "1a", 0, 0, 0], ["Ta", "4i", 0, 0.5, 0.2616], ["Nb", "1b", 0, 0, 0.5], ["Nb", "1c", 0.5, 0.5, 0], ["Nb", "1d", 0.5, 0.5, 0.5]], "relaxed_in": "r²SCAN", "starting_structure": "a calculated one from the Alexandria database"}, "values": {"filled_shells": {"Hf 5d": {"electrons_per_atom": 3.1, "centre_eV": -1.69, "lower_mark_eV": -3.6, "upper_mark_eV": -0.2}, "Ta 5d": {"electrons_per_atom": 4.0, "centre_eV": -1.61, "lower_mark_eV": -3.4, "upper_mark_eV": -0.3}, "Nb 4d": {"electrons_per_atom": 4.3, "centre_eV": -1.69, "lower_mark_eV": -3.6, "upper_mark_eV": -0.3}}, "states_at_the_fermi_level_per_eV_per_atom": 1.38, "mean_states_per_eV_per_atom_in_ranges_from_the_fermi_level": {"−1.5 to 0 eV": 1.54, "−0.3 to 0 eV": 1.64, "0 to 0.3 eV": 1.2, "0 to 1.5 eV": 0.68}, "shares_at_the_fermi_level_percent": {"Ta 5d": 43, "Nb 4d": 30, "Hf 5d": 11, "the rest": 16}, "states_at_the_fermi_level_per_eV_per_atom_of_its_element": {"Hf 5d": 1.21, "Ta 5d": 1.19, "Nb 4d": 1.12}}, "ground_state": {"method": "r²SCAN", "program": "our DFT code", "energy_above_hull_meV_per_atom": 61, "magnetic_order": "none"}, "notes_on_the_results": {"notes": ["Within 1.5 eV of the Fermi level the density of states, per eV and atom and averaged over about 0.1 eV, is highest (2.03) at −1.45 eV. It stays above half of that from −1.63 to +0.38 eV, which reaches beyond those 1.5 eV. Within 1.5 eV of the Fermi level it is lowest (0.31) at the upper end of that range."]}, "run_times": {"this_property": ["Our DFT code, r²SCAN single point with density of states (8 atoms, 384 k-points, 1,960-point k-mesh for the density of states): 26 s on 16 vCPUs (AMD EPYC)."]}}